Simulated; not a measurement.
{"formula": "Ta4AlC3", "space_group": "P6_3/mmc", "property": "relaxed structure and ground state", "method": {"name": "PBEsol", "program": "dft", "in_general": "The crystal is relaxed with density functional theory in a plane-wave PAW code, using PBEsol, a GGA functional, with spin. DFT starts from a learned potential's guess (PET-MAD or PET-OMat) where that lies near the starting structure, and from the starting structure too where the guess goes far. A few collinear magnetic orders are tried wherever a moment survives, and the relaxation keeps the starting symmetry unless such an order lowers it. All this is at 0 K, for perfectly ordered crystals, without zero-point energy, spin–orbit coupling, a Hubbard U or long-range dispersion forces.", "caveats": ["Two forms have this group. This is α, of the Ti₄AlN₃ type, and β is calculated apart."]}, "values": {"volume_Å3_per_atom": 12.61, "density_g_per_cm3": 12.95, "formation_energy_eV_per_atom": -0.65, "band_gap_eV": 0.0, "magnetic_order": "none"}, "structure": {"cell": {"a": 3.111, "c": 24.066}, "sites": [["Ta", "4e", 0, 0, 0.1572], ["Ta", "4f", "1/3", "2/3", 0.0551], ["Al", "2c", "1/3", "2/3", 0.25], ["C", "2a", 0, 0, 0], ["C", "4f", "1/3", "2/3", 0.608]], "relaxed_in": "PBEsol", "starting_structure": "a measured one from the Crystallography Open Database", "before_relaxation": {"space_group": "P6_3/mmc", "cell": {"a": 3.112, "c": 24.111}, "sites": [["Ta", "4e", 0, 0, 0.158], ["Ta", "4f", "1/3", "2/3", 0.0548], ["Al", "2c", "1/3", "2/3", 0.25], ["C", "2a", 0, 0, 0], ["C", "4f", "1/3", "2/3", 0.6079]]}}, "measured": ["Measured at an unlisted temperature: a = 3.112 Å and c = 24.111 Å (Etzkorn et al., Inorganic Chemistry, 2007; COD 4307746). The relaxed volume is 0.2% smaller. In the measured cell, the relaxed fractional coordinates put every atom within 0.02 Å of its measured place."], "notes_on_the_results": {"notes": ["Relaxed Ta₄AlC₃: space group P6_3/mmc, 16 atoms in the primitive cell, 12.61 Å³ per atom, 12.95 g/cm³", "Neighbours: Ta1 has 3 C at 2.15 Å, 3 Al at 2.87 Å and 9 Ta (3 at 3.04 and 6 at 3.11 Å). Ta2 has 6 C (3 at 2.20 and 3 at 2.23 Å) and 12 Ta (3 at 3.04, 6 at 3.11 and 3 at 3.20 Å) [TaC₆ octahedron]. Al has 6 Ta at 2.87 Å and 6 Al at 3.11 Å [anticuboctahedron]. C1 has 6 Ta at 2.23 Å. C2 has 6 Ta (3 at 2.15 and 3 at 2.20 Å).", "Formation energy: −0.650 eV per atom, from bcc Ta (space group Im-3m), fcc Al (space group Fm-3m) and graphite (space group P6_3/mmc).", "Magnetism: no moments. No lower state came from starting with parallel spins.", "Band gap (PBEsol): none, so it is a metal. The density of states at the Fermi level, averaged over about 0.1 eV, is 0.34 per eV per atom."]}, "run_times": {"this_calculation": ["PBEsol single point, 5 runs (16 atoms): from 7 s (242 k-points, light settings) to 16 s (242 k-points, spin-polarised, light settings) on 4 vCPUs, summing to 60 s.", "PBEsol relaxation (16 atoms, 288 k-points, 7 steps): 23 s on 16 vCPUs (Intel Xeon).", "PBEsol single point with band energies (16 atoms, 338 k-points, bands at 116 k-points): 7 s on 16 vCPUs (AMD EPYC).", "Together these used 12 vCPU-minutes."]}}